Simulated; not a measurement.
{"formula": "Sb3TeCl7", "space_group": "Cm", "property": "Mössbauer parameters", "of": {"nucleus": "121Sb"}, "method": {"name": "r²SCAN+rVV10", "program": "dft", "known_error": "In our tests its isomer shifts missed 16 measured ones by 0.5 mm/s on average, and its quadrupole couplings missed 83 measured ones of various elements, three of them Sb's, by 10% in the median."}, "notes": ["The parameters are for atoms at rest. Velocities are for the γ ray of 37.13 keV. The coupling is eQVzz, for the ground level's tabulated quadrupole moment Q of −543 mb (Stone, IAEA, INDC(NDS)-0833, 2021). A site's number counts its element's sites in the structure's order.", "The isomer shift is against InSb, from the density at the nucleus by a straight line that is fitted to the measured shifts of 16 sites. In our tests that line put InSb itself at +0.47 mm/s, and not at zero. How well it ranks similar crystals hasn't been tested.", "Spin–orbit coupling is left out, which can move the gradients at and beside Sb and Te. In our tests it moved some heavy elements' by next to nothing, and Bi's in Bi₂Se₃ by over half.", "Where the asymmetry is near 1, the signs and Vzz's axis say little.", "The remaining notes are on the crystal's structure and ground state.", "The gap of a halide in r²SCAN+rVV10 is typically 25 to 35% too narrow, by our tests.", "With spin–orbit coupling a gap in r²SCAN+rVV10 is usually too narrow, so it needn't be nearer the real one than the gap without."], "caution": "Some of these results are doubtful; see the notes after them.", "structure": {"cell": {"a": 12.496, "b": 7.975, "c": 9.673, "beta": 132.47}, "sites": [["Sb", "2a", 0, 0, 0], ["Sb", "4b", 0.2826, 0.2496, 0.4987], ["Te", "2a", 0.0446, 0, 0.3283], ["Cl", "2a", 0.4734, 0, 0.6348], ["Cl", "2a", 0.5904, 0, 0.352], ["Cl", "2a", 0.9982, 0, 0.6536], ["Cl", "4b", 0.2491, 0.2571, 0.2216], ["Cl", "4b", 0.3222, 0.2749, 0.8616]], "relaxed_in": "r²SCAN+rVV10", "starting_structure": "a guess, made by putting other elements into a known structure and scaling its cell"}, "values": {"sites": {"Sb1": {"isomer_shift_mm_per_s": -6.82, "quadrupole_coupling_mm_per_s": 12.36, "Vzz_1e21_V_per_m2": -28.2, "asymmetry": 0.36, "Vzz_axis": "at 76° to its shortest bond (to Cl)"}, "Sb2": {"isomer_shift_mm_per_s": -8.49, "quadrupole_coupling_mm_per_s": 6.88, "Vzz_1e21_V_per_m2": 15.7, "asymmetry": 0.99}}, "mean_isomer_shift_mm_per_s": -7.93}, "ground_state": {"method": "r²SCAN+rVV10", "program": "dft", "energy_above_hull_meV_per_atom": 74, "magnetic_order": "none"}, "notes_on_the_results": {"notes": ["At Sb2 the asymmetry is so near 1 that the quadrupole coupling and Vzz have no sign.", "By Löwdin's projections, Sb1's valence shell holds 1.89 s and 2.22 p electrons, of which the p orbital along the axis of Vzz holds 0.92 electrons, and the two across it 0.65 each on average; Sb2's valence shell holds 1.94 s and 2.13 p electrons, of which the p orbital along the axis of Vzz holds 0.63 electrons, and the two across it 0.75 each on average. These counts move charge from anions to cations, so they compare only between sites with like neighbours, and to about 0.03 electron. In our tests such counts followed large changes of a gradient, but not always those of about 10%. In a few test crystals an s electron was worth about −19 mm/s of shift, and a p electron +1.", "The remaining notes are on the crystal's structure and ground state.", "The crystal's relaxation moved far from the starting structure."]}, "run_times": {"this_property": ["r²SCAN+rVV10 single point with electric field gradients (11 atoms, 108 k-points): 31 s on 16 vCPUs (Intel Xeon).", "r²SCAN+rVV10 single point (11 atoms, 108 k-points): 10 s on 16 vCPUs (AMD EPYC).", "Together these used 11 vCPU-minutes."]}}